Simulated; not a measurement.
{"formula": "Sc5AgIn4", "space_group": "P4/mmm", "property": "electric field gradients and quadrupole couplings", "method": {"name": "r²SCAN", "program": "dft", "known_error": "In our tests on 74 crystals, none a known magnet or with a U, 83 quadrupole couplings lay typically 10% from the measured ones, but small ones can be far off, and in four salts with nearly degenerate d orbitals Fe's Mössbauer splittings were mostly 1.6 to 3 times too large."}, "notes": ["The gradients are for atoms at rest. Vzz is the tensor's principal value of largest size. A coupling is the size of eQVzz/h, for the isotope's tabulated quadrupole moment Q (Stone, IAEA, INDC(NDS)-0833, 2021). A site's number counts its element's sites in the structure's order.", "Spin–orbit coupling is left out, which can move the gradients at and beside In. In our tests it moved some heavy elements' by next to nothing, and Bi's in Bi₂Se₃ by over half.", "The gradients are those of the magnetic state, whose order, uneven filling of the orbitals or slight distortion can give a site a gradient or an asymmetry that the structure's symmetry forbids. Where it makes a site's atoms differ, the largest is given. An NQR line leaves out the hyperfine field of that order, which would split it.", "The remaining notes are on the crystal's structure and ground state.", "r²SCAN can give a metal moments that are too large, or that the real one lacks, and can choose the wrong order."], "caution": "Some of these results are doubtful; see the notes after them.", "structure": {"cell": {"a": 3.283, "c": 20.307}, "sites": [["Sc", "1a", 0, 0, 0], ["Sc", "2g", 0, 0, 0.2069], ["Sc", "2g", 0, 0, 0.4113], ["Ag", "1d", 0.5, 0.5, 0.5], ["In", "2h", 0.5, 0.5, 0.1037], ["In", "2h", 0.5, 0.5, 0.3104]], "relaxed_in": "r²SCAN", "starting_structure": "a calculated one from the Alexandria database"}, "values": {"sites": {"Sc1": {"Vzz_1e21_V_per_m2": 1.18, "asymmetry": 0.0, "isotope": "45Sc", "quadrupole_coupling_size_MHz": 6.28, "highest_NQR_line_MHz": 1.35}, "Sc2": {"Vzz_1e21_V_per_m2": 1.12, "asymmetry": 0.0, "isotope": "45Sc", "quadrupole_coupling_size_MHz": 5.95, "highest_NQR_line_MHz": 1.28}, "Sc3": {"Vzz_1e21_V_per_m2": 0.98, "asymmetry": 0.0, "isotope": "45Sc", "quadrupole_coupling_size_MHz": 5.22, "highest_NQR_line_MHz": 1.12}, "Ag": {"Vzz_1e21_V_per_m2": 6.24, "asymmetry": 0.0}, "In1": {"Vzz_1e21_V_per_m2": -11.4, "asymmetry": 0.0, "Vzz_axis": "along c", "isotope": "115In", "quadrupole_coupling_size_MHz": 213, "highest_NQR_line_MHz": 35.5}, "In2": {"Vzz_1e21_V_per_m2": -10.7, "asymmetry": 0.0, "Vzz_axis": "along c", "isotope": "115In", "quadrupole_coupling_size_MHz": 199, "highest_NQR_line_MHz": 33.1}}}, "ground_state": {"method": "r²SCAN", "program": "dft", "energy_above_hull_meV_per_atom": 17, "magnetic_order": "ferrimagnetic", "kind_of_order_is_decided_in_this_method": false}, "notes_on_the_results": {"notes": ["By Löwdin's projections, In1's p orbital along the axis of Vzz holds 1.00 electrons, and the two across it 0.77 each on average; In2's p orbital along the axis of Vzz holds 1.04 electrons, and the two across it 0.79 each on average. These counts move charge from anions to cations, so they compare only between sites with like neighbours, and to about 0.03 electron. In our tests such counts followed large changes of a gradient, but not always those of about 10%.", "At Sc1, Sc2, Sc3 and Ag, a coarser mesh of k-points may change the gradient by up to a quarter, or by 0.04 × 10²¹ V/m² where it is small.", "The remaining notes are on the crystal's structure and ground state.", "The magnetic order is undecided, since the lowest states are too close to rank with confidence."]}, "run_times": {"this_property": ["r²SCAN single point with electric field gradients, 2 runs (10 atoms, spin-polarised): 34 s (900 k-points) and 64 s (1,764 k-points) on 16 vCPUs (AMD EPYC).", "r²SCAN single point (10 atoms, 484 k-points, spin-polarised): 24 s on 16 vCPUs (AMD EPYC).", "Together these used 33 vCPU-minutes."]}}